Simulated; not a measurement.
{"material": "amorphous SiO₂/largely crystalline HfO₂ with an oxide layer of Sc", "family": "dipole layers between amorphous silica and largely crystalline hafnia", "design": {"dopant": "Sc", "codopant": null, "share": 50}, "added_cations_1e14_per_cm2": {"Sc": 7.26}, "method": "Learned potentials made this structure. NEP89 quenched the two films, and PET-MAD relaxed them, and then, with every mass set to 25 u, melted the middle of the stack at 5000 K, held it at 3200 K for 4.5 ps, cooled it to 1400 K in 9 ps and then to 100 K, and relaxed it. r²SCAN at 500 eV (PAW, Γ point, dipole correction) then relaxed it for up to 12 steps, towards 0.12 eV/Å. Atoms tagged 0 stayed where the potentials put them, and those tagged 2 moved as one body. The undoped stacks' and crystalline oxides' values were calculated beforehand in the DFT code, with the same PAW files. A threshold shift is the vacuum step of a blank, which is the same stack with a layer of HfO₂, less this stack's.", "check_against_measurements": "This method missed its check: for six elements, differences between mean shifts were 0.32 V off, where 0.25 was allowed and predicting no change gives 0.44. That supports a large change's direction, and not its size. The other quantities are unchecked. Measured with Sc alone, in other stacks: −0.05 V for a whole film of its oxide, with fixed charge taken out (Adachi et al., ECS Transactions 11(4), 157, 2007).", "limits": "There is no silicon channel, gate metal or fixed charge, and the layer was put at the interface by hand. The potentials have no explicit long-range electrostatics. PET-MAD's energies favour large dipoles more than r²SCAN's do, so it probably exaggerates differences between layers. The slab's free faces can set its gap. The melt's height is fixed by an assumed volume for each oxide, which the added thickness mostly repeats.", "note": "This is one small glass. Its step scatters from glass to glass by 0.6 to 1.2 V, depending on the layer, so only the mean of many is a prediction. A state's shares are as the DFT code divides it among the atoms, and another division would give other shares.", "zero_of_the_shifts": "The blank only adds HfO₂ to HfO₂, which should shift nothing, yet its vacuum step lies 0.26 ± 0.05 V from that of the stack with no layer, for an unknown cause. So the zero of these shifts is unsure by about that much, and those from the blank were mostly more negative than the measured ones. This layer's mean shift is negative from the blank and positive from the stack with no layer, so the calculation doesn't show which way it moves a threshold.", "threshold_shift_of_all_cells_V": {"mean": -0.062, "standard_error": 0.065, "cells": 127, "mean_from_the_stack_with_no_layer": 0.209}, "r2SCAN": {"vacuum_step_hafnia_less_silica_eV": -1.284, "slab_gap_eV": 4.206, "highest_filled_state_shares": {"Si": 0.0, "O": 0.95, "Hf": 0.04, "Sc": 0.0}, "lowest_empty_state_shares": {"Si": 0.01, "O": 0.22, "Hf": 0.03, "Sc": 0.74}, "threshold_shift_V": -0.691, "largest_force_left_eV_per_angstrom": 0.116, "dopants": {"Sc": {"effective_coordination_number": 5.16, "oxygen_bond_angstrom": 2.092, "share_of_its_oxygens_on_Si": 0.46, "share_of_its_oxygens_on_Hf": 0.63}}, "Si_O_Si_bridges": 39, "oxygens_on_one_Si": 18, "O_O_bonds": 0}, "structure_from_the_learned_potentials": {"cell_angstrom": [10.5, 10.5, 29.0], "elements": "Si Si O O O Si O Si Si O O Si O O Si O O O O O O Si O O Si Si Si Si O O O Si O O O O Si O Si O O O O O Si O O O Si O O Si O Si O O Si O O O Si O Si O O O O O Si O Si O O O O Hf O Hf O Hf O O Hf O Hf Hf O O Hf O O O Hf O Hf O Hf O O O Hf O Hf O Hf Hf O Hf O O O O O O O O O O O O Hf O O O O Hf Hf O O Hf O O O Hf Hf Hf O Hf O O Hf O O O O Sc Sc O Sc O O Sc O O Sc O Sc O O Sc O Sc O O", "tags": "01101100010001111011011010111101100111011111110010010011101000001100010021211111222212222112121221111122111221211121212122121212122221222111221111111111111111111111", "positions_angstrom": [[5.265, 9.789, 6.354], [7.514, 5.799, 9.388], [0.588, 2.814, 17.151], [4.364, 3.748, 6.759], [8.565, 5.192, 10.528], [0.376, 1.344, 16.467], [2.082, 4.79, 7.409], [4.171, 7.804, 8.367], [0.012, 1.104, 7.081], [2.989, 9.213, 12.068], [4.382, 6.175, 8.086], [0.307, 8.926, 6.089], [2.952, 1.602, 7.564], [9.508, 2.712, 10.676], [10.262, 8.07, 11.251], [4.591, 4.449, 13.416], [2.77, 7.028, 13.737], [5.263, 8.869, 7.731], [0.781, 0.221, 17.699], [9.355, 8.06, 9.919], [6.665, 4.502, 8.879], [3.732, 8.083, 12.972], [1.781, 2.926, 9.32], [0.81, 10.486, 6.192], [9.76, 0.066, 12.785], [8.231, 9.89, 6.326], [4.375, 9.338, 15.635], [6.343, 7.211, 11.797], [1.385, 1.399, 15.164], [10.376, 9.623, 11.641], [0.596, 0.721, 8.579], [4.205, 3.149, 12.548], [2.214, 5.022, 19.878], [3.448, 6.298, 5.718], [4.139, 8.991, 5.428], [6.913, 5.967, 12.697], [3.685, 9.745, 10.68], [6.961, 2.408, 10.648], [2.056, 1.378, 8.897], [4.605, 8.915, 14.064], [1.183, 7.336, 11.169], [9.349, 9.656, 14.038], [6.588, 6.838, 10.22], [2.61, 2.728, 12.951], [9.93, 4.251, 10.41], [0.277, 1.32, 12.884], [1.498, 8.148, 5.298], [10.365, 4.466, 8.886], [8.236, 2.356, 11.621], [6.758, 9.815, 5.667], [2.825, 8.132, 7.509], [5.876, 3.311, 9.863], [8.307, 6.558, 8.178], [2.994, 7.885, 5.901], [3.865, 8.358, 9.828], [2.772, 0.392, 9.954], [1.225, 2.294, 13.779], [8.932, 0.849, 6.718], [9.638, 7.179, 12.551], [9.318, 9.075, 5.4], [3.603, 5.219, 6.979], [0.397, 2.699, 6.97], [4.455, 2.186, 7.365], [5.073, 0.924, 6.528], [4.662, 3.545, 10.978], [0.205, 4.754, 11.73], [5.297, 2.321, 8.764], [10.45, 8.149, 7.508], [1.056, 3.74, 8.079], [4.755, 7.221, 12.074], [9.045, 8.014, 8.337], [8.076, 9.159, 7.759], [2.179, 5.857, 23.642], [3.91, 2.788, 18.039], [9.174, 5.857, 23.639], [9.37, 8.701, 18.35], [7.565, 9.815, 18.208], [4.16, 6.102, 19.556], [8.378, 5.553, 14.804], [7.478, 0.758, 19.622], [9.168, 3.048, 23.698], [2.173, 0.607, 23.648], [0.426, 1.899, 23.276], [0.43, 0.645, 21.693], [6.145, 5.115, 14.504], [9.181, 9.736, 22.179], [9.179, 0.608, 23.65], [0.425, 3.372, 21.89], [3.927, 7.147, 23.274], [3.138, 8.453, 16.332], [3.607, 7.958, 19.096], [5.676, 8.297, 23.702], [7.442, 5.606, 19.509], [5.672, 0.607, 23.635], [2.318, 9.165, 18.233], [7.434, 0.64, 21.692], [2.177, 4.485, 22.171], [7.329, 4.536, 17.874], [2.126, 4.654, 15.945], [1.99, 2.297, 19.536], [5.919, 3.187, 17.802], [5.737, 10.001, 20.123], [9.172, 4.482, 22.173], [7.412, 5.893, 21.692], [0.137, 4.766, 15.849], [3.865, 1.264, 19.574], [5.653, 3.574, 15.735], [5.67, 4.487, 22.175], [2.179, 3.049, 23.699], [8.824, 7.082, 19.187], [2.177, 8.299, 23.7], [3.951, 10.425, 18.179], [3.685, 5.456, 17.742], [5.869, 1.993, 19.507], [7.431, 8.618, 21.89], [9.089, 1.911, 19.415], [5.672, 5.855, 23.653], [9.38, 9.937, 20.025], [3.914, 0.638, 21.687], [9.202, 4.736, 20.124], [5.677, 9.728, 22.171], [5.669, 3.047, 23.699], [0.432, 5.243, 17.791], [3.928, 8.614, 21.882], [8.029, 3.35, 12.858], [3.922, 1.898, 23.268], [2.196, 3.954, 18.057], [3.924, 3.361, 21.874], [5.995, 7.047, 19.12], [7.426, 7.146, 23.276], [0.43, 8.618, 21.88], [0.431, 5.894, 21.687], [7.419, 3.367, 21.88], [0.367, 1.108, 19.662], [0.429, 7.151, 23.27], [2.178, 9.735, 22.173], [3.931, 5.89, 21.69], [5.417, 1.626, 15.116], [6.75, 0.358, 14.462], [2.083, 10.192, 20.013], [7.422, 1.901, 23.27], [9.182, 8.297, 23.702], [0.334, 3.61, 14.192], [5.607, 4.654, 20.012], [9.349, 1.008, 16.185], [8.791, 5.161, 12.852], [7.767, 10.325, 16.125], [7.032, 8.574, 12.274], [3.263, 6.333, 15.832], [5.114, 1.897, 13.089], [8.351, 0.786, 12.131], [6.369, 10.41, 12.491], [0.744, 7.954, 18.602], [0.364, 6.484, 14.812], [9.241, 7.689, 14.623], [6.544, 1.498, 16.904], [1.155, 6.247, 12.777], [5.755, 9.114, 16.446], [8.913, 8.495, 16.404], [5.524, 8.896, 18.484], [5.109, 10.361, 11.038], [0.176, 6.025, 19.584], [3.972, 0.408, 15.546], [5.15, 6.418, 15.406]]}, "structure_after_r2SCAN": {"cell_angstrom": [10.5, 10.5, 29.0], "elements": "Si Si O O O Si O Si Si O O Si O O Si O O O O O O Si O O Si Si Si Si O O O Si O O O O Si O Si O O O O O Si O O O Si O O Si O Si O O Si O O O Si O Si O O O O O Si O Si O O O O Hf O Hf O Hf O O Hf O Hf Hf O O Hf O O O Hf O Hf O Hf O O O Hf O Hf O Hf Hf O Hf O O O O O O O O O O O O Hf O O O O Hf Hf O O Hf O O O Hf Hf Hf O Hf O O Hf O O O O Sc Sc O Sc O O Sc O O Sc O Sc O O Sc O Sc O O", "tags": "01101100010001111011011010111101100111011111110010010011101000001100010021211111222212222112121221111122111221211121212122121212122221222111221111111111111111111111", "positions_angstrom": [[5.265, 9.789, 6.354], [7.478, 5.831, 9.362], [1.353, 3.068, 17.079], [4.364, 3.748, 6.759], [8.585, 5.311, 10.501], [0.996, 1.615, 16.401], [2.082, 4.79, 7.409], [4.171, 7.804, 8.367], [0.012, 1.104, 7.081], [3.086, 9.441, 12.069], [4.382, 6.175, 8.086], [0.307, 8.926, 6.089], [2.952, 1.602, 7.564], [9.598, 2.863, 10.741], [10.368, 8.237, 11.204], [4.701, 4.481, 13.393], [2.846, 7.488, 13.863], [5.263, 8.869, 7.731], [1.373, 0.562, 17.676], [9.405, 8.11, 9.912], [6.665, 4.502, 8.879], [3.88, 8.432, 13.049], [1.788, 2.929, 9.314], [0.81, 10.486, 6.192], [9.874, 0.242, 12.728], [8.231, 9.89, 6.326], [4.919, 9.876, 15.55], [6.362, 7.387, 11.629], [1.907, 1.462, 15.051], [10.459, 9.797, 11.568], [0.596, 0.721, 8.579], [4.373, 3.224, 12.439], [3.002, 5.575, 19.865], [3.448, 6.298, 5.718], [4.139, 8.991, 5.428], [6.894, 6.029, 12.361], [3.771, 9.818, 10.63], [7.042, 2.528, 10.668], [2.056, 1.378, 8.897], [4.876, 9.413, 13.944], [1.302, 7.516, 11.13], [9.463, 9.873, 14.016], [6.516, 6.955, 10.05], [2.822, 2.712, 12.732], [9.982, 4.394, 10.43], [0.433, 1.449, 12.915], [1.498, 8.148, 5.298], [10.365, 4.466, 8.886], [8.312, 2.529, 11.661], [6.758, 9.815, 5.667], [2.825, 8.132, 7.509], [5.924, 3.329, 9.825], [8.307, 6.558, 8.178], [2.994, 7.885, 5.901], [3.874, 8.384, 9.829], [2.815, 0.426, 9.93], [1.545, 2.338, 13.696], [8.932, 0.849, 6.718], [9.802, 7.401, 12.55], [9.318, 9.075, 5.4], [3.603, 5.219, 6.979], [0.397, 2.699, 6.97], [4.455, 2.186, 7.365], [5.073, 0.924, 6.528], [4.726, 3.686, 10.89], [0.248, 4.982, 11.723], [5.297, 2.321, 8.764], [10.45, 8.149, 7.508], [1.056, 3.74, 8.079], [4.827, 7.446, 12.17], [9.045, 8.014, 8.337], [8.076, 9.159, 7.759], [2.961, 6.562, 23.564], [4.765, 3.41, 18.012], [9.957, 6.561, 23.56], [10.13, 9.289, 18.197], [8.268, 10.375, 18.093], [4.932, 6.683, 19.475], [8.184, 6.197, 14.521], [8.316, 1.316, 19.533], [9.95, 3.752, 23.62], [2.956, 1.311, 23.57], [1.208, 2.603, 23.198], [1.212, 1.349, 21.614], [6.181, 5.581, 14.274], [9.964, 10.44, 22.1], [9.962, 1.312, 23.572], [1.207, 4.076, 21.812], [4.709, 7.851, 23.196], [3.68, 9.07, 16.313], [4.393, 8.553, 19.1], [6.459, 9.001, 23.623], [8.211, 6.2, 19.39], [6.454, 1.311, 23.556], [3.058, 9.703, 18.26], [8.217, 1.344, 21.614], [2.96, 5.189, 22.092], [8.114, 5.082, 17.765], [2.789, 5.04, 15.876], [2.812, 2.833, 19.451], [6.758, 3.686, 17.549], [6.456, 10.686, 20.024], [9.954, 5.186, 22.094], [8.195, 6.598, 21.614], [0.88, 4.862, 15.889], [4.777, 1.843, 19.476], [6.21, 4.107, 15.609], [6.452, 5.191, 22.096], [2.961, 3.753, 23.621], [9.597, 7.693, 19.11], [2.959, 9.003, 23.622], [4.687, 10.998, 18.099], [4.254, 6.084, 17.695], [6.764, 2.589, 19.298], [8.214, 9.322, 21.811], [9.886, 2.506, 19.278], [6.454, 6.559, 23.574], [10.127, 10.541, 19.929], [4.697, 1.342, 21.609], [9.957, 5.363, 20.049], [6.46, 10.433, 22.093], [6.452, 3.751, 23.621], [1.184, 5.565, 17.802], [4.71, 9.318, 21.803], [8.165, 3.548, 12.9], [4.704, 2.602, 23.19], [2.982, 4.452, 18.085], [4.706, 4.066, 21.795], [6.751, 7.62, 18.938], [8.208, 7.851, 23.198], [1.212, 9.322, 21.801], [1.214, 6.599, 21.609], [8.202, 4.071, 21.801], [1.148, 1.691, 19.568], [1.212, 7.855, 23.192], [2.961, 10.439, 22.094], [4.713, 6.595, 21.612], [6.011, 2.15, 14.878], [7.144, 0.688, 14.301], [2.812, 10.764, 19.967], [8.205, 2.605, 23.192], [9.964, 9.001, 23.624], [0.849, 3.703, 14.248], [6.394, 5.308, 19.972], [9.957, 1.352, 16.129], [8.814, 5.476, 12.747], [8.334, 10.712, 15.891], [7.148, 8.694, 12.1], [3.564, 6.944, 15.912], [5.379, 2.019, 12.899], [8.482, 0.949, 12.088], [6.459, 10.531, 12.42], [1.504, 8.42, 18.441], [0.455, 6.462, 14.729], [9.425, 7.845, 14.651], [7.255, 2.009, 16.588], [1.324, 6.462, 12.756], [6.323, 9.549, 16.301], [9.478, 8.844, 16.376], [6.292, 9.487, 18.384], [5.222, 10.405, 10.92], [0.942, 6.61, 19.489], [4.62, 0.971, 15.511], [5.284, 6.98, 15.148]]}, "run_times": ["melt and quench of 2 cells with the learned potential PET-MAD, 64 runs (164 atoms): 3,988 to 5,623 s each on 4 vCPUs (AMD EPYC).", "r²SCAN relaxation, 127 runs (164 atoms): 100 to 1,087 s each on 16 vCPUs (AMD EPYC, Intel Xeon).", "HSE06 single point, 4 runs (164 atoms): 388 to 533 s each on 16 vCPUs (AMD EPYC)."]}